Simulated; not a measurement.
{"formula": "Sr2Nb2O7", "space_group": "Cmcm", "property": "shifts of the vibrations at Γ with pressure", "method": {"name": "harmonic modes at Γ, from force constants by perturbation theory in r²SCAN, in cells with 2% less and more volume, with the shape and atoms relaxed", "program": "The DFT code, with our own scripts for the modes and their slopes", "known_error": "In our tests on 14 insulators without moments, half of 62 measured slopes, all under 10 cm⁻¹ per GPa, were met within 0.4, and nine in ten within 1.1."}, "notes": ["A Grüneisen parameter is −d ln ν/d ln V, and a slope is that times the frequency over the bulk modulus, both at zero pressure and 0 K.", "A line whose frequency is imaginary or zero is given no shift.", "Under 50 cm⁻¹ neither a Grüneisen parameter nor a slope counts as a value, since a small error in the forces can change them much.", "In our tests, two codes' Grüneisen parameters differed by up to 0.15 for lines above 170 cm⁻¹, and mostly by up to 0.4 for those from 90 to 150, and none under 90 was compared. For a line near 90 cm⁻¹ that pressure softens fast, they were −5.9 and −4.4.", "Polar modes are taken at their transverse frequencies.", "A negative frequency is an imaginary one.", "Wavevectors q are in the reciprocal axes of the conventional cell.", "The remaining notes are on the crystal's structure and ground state.", "The gap in r²SCAN is typically 20 to 30% too narrow, by our tests."], "caution": "Some of these results are doubtful; see the notes after them.", "structure": {"cell": {"a": 3.968, "b": 27.192, "c": 5.706}, "sites": [["Sr", "4c", 0, 0.2881, 0.25], ["Sr", "4c", 0, 0.5528, 0.25], ["Nb", "4c", 0, 0.1608, 0.25], ["Nb", "4c", 0, 0.9444, 0.25], ["O", "4a", 0, 0, 0], ["O", "4c", 0, 0.4528, 0.25], ["O", "4c", 0, 0.6504, 0.25], ["O", "8f", 0, 0.0997, 0.0071], ["O", "8f", 0, 0.2072, 0.0117]], "relaxed_in": "r²SCAN", "starting_structure": "a guess, made by putting other elements into another crystal's structure, and relaxing or resizing it with learned potentials"}, "values": {"highest_mode_slope_cm-1_per_GPa": null, "highest_mode_gruneisen_parameter": null, "least_gruneisen_parameter_of_modes_from_50_cm-1": null, "modes": [{"frequency_cm-1": -61, "symmetry": "B1u", "allowed_in": "infrared", "gruneisen_parameter": null, "slope_cm-1_per_GPa": null, "kinetic_energy_and_motion": "O 77%, Sr 18%"}, {"frequency_cm-1": 25, "symmetry": "B1u", "allowed_in": "infrared", "gruneisen_parameter": null, "slope_cm-1_per_GPa": null, "kinetic_energy_and_motion": "O 77%, Sr 22%"}, {"frequency_cm-1": 33, "symmetry": "B1g", "allowed_in": "Raman", "gruneisen_parameter": null, "slope_cm-1_per_GPa": null, "kinetic_energy_and_motion": "Nb 91%"}, {"frequency_cm-1": 45, "symmetry": "B3u", "allowed_in": "infrared", "gruneisen_parameter": null, "slope_cm-1_per_GPa": null, "kinetic_energy_and_motion": "Nb 81%, O 16%"}, {"frequency_cm-1": 61, "symmetry": "B3u", "allowed_in": "infrared", "gruneisen_parameter": null, "slope_cm-1_per_GPa": null, "kinetic_energy_and_motion": "Sr 52%, Nb 30%, O 18%"}, {"frequency_cm-1": 66, "symmetry": "B3g", "allowed_in": "Raman", "gruneisen_parameter": null, "slope_cm-1_per_GPa": null, "kinetic_energy_and_motion": "Sr 49%, Nb 38%"}, {"frequency_cm-1": 76, "symmetry": "B1g", "allowed_in": "Raman", "gruneisen_parameter": null, "slope_cm-1_per_GPa": null, "kinetic_energy_and_motion": "Nb 69%, Sr 30%"}, {"frequency_cm-1": 85, "symmetry": "B1u", "allowed_in": "infrared", "gruneisen_parameter": null, "slope_cm-1_per_GPa": null, "kinetic_energy_and_motion": "Sr 57%, O 36%"}, {"frequency_cm-1": 92, "symmetry": "B3g", "allowed_in": "Raman", "gruneisen_parameter": null, "slope_cm-1_per_GPa": null, "kinetic_energy_and_motion": "Sr 61%, Nb 26%"}, {"frequency_cm-1": 103, "symmetry": "Ag", "allowed_in": "Raman", "gruneisen_parameter": null, "slope_cm-1_per_GPa": null, "kinetic_energy_and_motion": "Sr 82%"}, {"frequency_cm-1": 106, "symmetry": "B2u", "allowed_in": "infrared", "gruneisen_parameter": null, "slope_cm-1_per_GPa": null, "kinetic_energy_and_motion": "Sr 83%"}, {"frequency_cm-1": 117, "symmetry": "B1g", "allowed_in": "Raman", "gruneisen_parameter": null, "slope_cm-1_per_GPa": null, "kinetic_energy_and_motion": "Sr 66%, Nb 33%"}, {"frequency_cm-1": 120, "symmetry": "Ag", "allowed_in": "Raman", "gruneisen_parameter": null, "slope_cm-1_per_GPa": null, "kinetic_energy_and_motion": "Sr 92%"}, {"frequency_cm-1": 122, "symmetry": "B3u", "allowed_in": "infrared", "gruneisen_parameter": null, "slope_cm-1_per_GPa": null, "kinetic_energy_and_motion": "Sr 47%, O 41%"}, {"frequency_cm-1": 124, "symmetry": "B1u", "allowed_in": "infrared", "gruneisen_parameter": null, "slope_cm-1_per_GPa": null, "kinetic_energy_and_motion": "O 41%, Nb 33%, Sr 26%"}, {"frequency_cm-1": 127, "symmetry": "B1g", "allowed_in": "Raman", "gruneisen_parameter": null, "slope_cm-1_per_GPa": null, "kinetic_energy_and_motion": "Sr 77%, O 17%"}, {"frequency_cm-1": 135, "symmetry": "B2u", "allowed_in": "infrared", "gruneisen_parameter": null, "slope_cm-1_per_GPa": null, "kinetic_energy_and_motion": "Sr 65%, Nb 24%"}, {"frequency_cm-1": 136, "symmetry": "B3u", "allowed_in": "infrared", "gruneisen_parameter": null, "slope_cm-1_per_GPa": null, "kinetic_energy_and_motion": "Sr 43%, Nb 37%, O 20%"}, {"frequency_cm-1": 137, "symmetry": "B3g", "allowed_in": "Raman", "gruneisen_parameter": null, "slope_cm-1_per_GPa": null, "kinetic_energy_and_motion": "Sr 44%, O 44%"}, {"frequency_cm-1": 158, "symmetry": "B3g", "allowed_in": "Raman", "gruneisen_parameter": null, "slope_cm-1_per_GPa": null, "kinetic_energy_and_motion": "O 68%, Sr 23%"}, {"frequency_cm-1": 164, "symmetry": "Ag", "allowed_in": "Raman", "gruneisen_parameter": null, "slope_cm-1_per_GPa": null, "kinetic_energy_and_motion": "Nb 56%, O 28%, Sr 16%"}, {"frequency_cm-1": 202, "symmetry": "B1g", "allowed_in": "Raman", "gruneisen_parameter": null, "slope_cm-1_per_GPa": null, "kinetic_energy_and_motion": "O 86%"}, {"frequency_cm-1": 207, "symmetry": "B2u", "allowed_in": "infrared", "gruneisen_parameter": null, "slope_cm-1_per_GPa": null, "kinetic_energy_and_motion": "Nb 53%, O 42%"}, {"frequency_cm-1": 211, "symmetry": "B1u", "allowed_in": "infrared", "gruneisen_parameter": null, "slope_cm-1_per_GPa": null, "kinetic_energy_and_motion": "O 49%, Nb 32%, Sr 19%"}, {"frequency_cm-1": 218, "symmetry": "B3g", "allowed_in": "Raman", "gruneisen_parameter": null, "slope_cm-1_per_GPa": null, "kinetic_energy_and_motion": "O 78%, Nb 20%"}, {"frequency_cm-1": 227, "symmetry": "B1u", "allowed_in": "infrared", "gruneisen_parameter": null, "slope_cm-1_per_GPa": null, "kinetic_energy_and_motion": "O 55%, Nb 32%"}, {"frequency_cm-1": 231, "symmetry": "Ag", "allowed_in": "Raman", "gruneisen_parameter": null, "slope_cm-1_per_GPa": null, "kinetic_energy_and_motion": "O 50%, Nb 45%"}, {"frequency_cm-1": 231, "symmetry": "Au", "allowed_in": "neither Raman nor infrared", "gruneisen_parameter": null, "slope_cm-1_per_GPa": null, "kinetic_energy_and_motion": "O 100%"}, {"frequency_cm-1": 243, "symmetry": "B3g", "allowed_in": "Raman", "gruneisen_parameter": null, "slope_cm-1_per_GPa": null, "kinetic_energy_and_motion": "O 84%"}, {"frequency_cm-1": 244, "symmetry": "B1u", "allowed_in": "infrared", "gruneisen_parameter": null, "slope_cm-1_per_GPa": null, "kinetic_energy_and_motion": "O 93%"}, {"frequency_cm-1": 250, "symmetry": "B2u", "allowed_in": "infrared", "gruneisen_parameter": null, "slope_cm-1_per_GPa": null, "kinetic_energy_and_motion": "O 90%"}, {"frequency_cm-1": 255, "symmetry": "B3u", "allowed_in": "infrared", "gruneisen_parameter": null, "slope_cm-1_per_GPa": null, "kinetic_energy_and_motion": "O 90%"}, {"frequency_cm-1": 265, "symmetry": "B2g", "allowed_in": "Raman", "gruneisen_parameter": null, "slope_cm-1_per_GPa": null, "kinetic_energy_and_motion": "O 100%"}, {"frequency_cm-1": 295, "symmetry": "B3g", "allowed_in": "Raman", "gruneisen_parameter": null, "slope_cm-1_per_GPa": null, "kinetic_energy_and_motion": "O 73%, Nb 22%"}, {"frequency_cm-1": 304, "symmetry": "B1u", "allowed_in": "infrared", "gruneisen_parameter": null, "slope_cm-1_per_GPa": null, "kinetic_energy_and_motion": "O 70%, Nb 26%"}, {"frequency_cm-1": 306, "symmetry": "Au", "allowed_in": "neither Raman nor infrared", "gruneisen_parameter": null, "slope_cm-1_per_GPa": null, "kinetic_energy_and_motion": "O 100%"}, {"frequency_cm-1": 315, "symmetry": "Ag", "allowed_in": "Raman", "gruneisen_parameter": null, "slope_cm-1_per_GPa": null, "kinetic_energy_and_motion": "O 97%"}, {"frequency_cm-1": 325, "symmetry": "B2u", "allowed_in": "infrared", "gruneisen_parameter": null, "slope_cm-1_per_GPa": null, "kinetic_energy_and_motion": "O 71%, Nb 26%"}, {"frequency_cm-1": 328, "symmetry": "Au", "allowed_in": "neither Raman nor infrared", "gruneisen_parameter": null, "slope_cm-1_per_GPa": null, "kinetic_energy_and_motion": "O 100%"}, {"frequency_cm-1": 332, "symmetry": "B3u", "allowed_in": "infrared", "gruneisen_parameter": null, "slope_cm-1_per_GPa": null, "kinetic_energy_and_motion": "O 92%"}, {"frequency_cm-1": 340, "symmetry": "B1g", "allowed_in": "Raman", "gruneisen_parameter": null, "slope_cm-1_per_GPa": null, "kinetic_energy_and_motion": "O 95%"}, {"frequency_cm-1": 354, "symmetry": "B2g", "allowed_in": "Raman", "gruneisen_parameter": null, "slope_cm-1_per_GPa": null, "kinetic_energy_and_motion": "O 100%"}, {"frequency_cm-1": 365, "symmetry": "B2u", "allowed_in": "infrared", "gruneisen_parameter": null, "slope_cm-1_per_GPa": null, "kinetic_energy_and_motion": "O 80%, Nb 18%"}, {"frequency_cm-1": 368, "symmetry": "Ag", "allowed_in": "Raman", "gruneisen_parameter": null, "slope_cm-1_per_GPa": null, "kinetic_energy_and_motion": "O 77%, Nb 22%"}, {"frequency_cm-1": 393, "symmetry": "B3g", "allowed_in": "Raman", "gruneisen_parameter": null, "slope_cm-1_per_GPa": null, "kinetic_energy_and_motion": "O 51%, Nb 44%"}, {"frequency_cm-1": 428, "symmetry": "Ag", "allowed_in": "Raman", "gruneisen_parameter": null, "slope_cm-1_per_GPa": null, "kinetic_energy_and_motion": "O 83%, Nb 16%"}, {"frequency_cm-1": 433, "symmetry": "B2u", "allowed_in": "infrared", "gruneisen_parameter": null, "slope_cm-1_per_GPa": null, "kinetic_energy_and_motion": "O 91%"}, {"frequency_cm-1": 448, "symmetry": "Ag", "allowed_in": "Raman", "gruneisen_parameter": null, "slope_cm-1_per_GPa": null, "kinetic_energy_and_motion": "O 79%, Nb 21%"}, {"frequency_cm-1": 457, "symmetry": "B2u", "allowed_in": "infrared", "gruneisen_parameter": null, "slope_cm-1_per_GPa": null, "kinetic_energy_and_motion": "O 94%"}, {"frequency_cm-1": 497, "symmetry": "B1g", "allowed_in": "Raman", "gruneisen_parameter": null, "slope_cm-1_per_GPa": null, "kinetic_energy_and_motion": "O 100%; stretches Nb–O"}, {"frequency_cm-1": 500, "symmetry": "B3u", "allowed_in": "infrared", "gruneisen_parameter": null, "slope_cm-1_per_GPa": null, "kinetic_energy_and_motion": "O 100%; stretches Nb–O"}, {"frequency_cm-1": 528, "symmetry": "B1g", "allowed_in": "Raman", "gruneisen_parameter": null, "slope_cm-1_per_GPa": null, "kinetic_energy_and_motion": "O 100%; stretches Nb–O"}, {"frequency_cm-1": 539, "symmetry": "B1u", "allowed_in": "infrared", "gruneisen_parameter": null, "slope_cm-1_per_GPa": null, "kinetic_energy_and_motion": "O 99%; stretches Nb–O"}, {"frequency_cm-1": 558, "symmetry": "B3u", "allowed_in": "infrared", "gruneisen_parameter": null, "slope_cm-1_per_GPa": null, "kinetic_energy_and_motion": "O 100%; stretches Nb–O"}, {"frequency_cm-1": 580, "symmetry": "B1u", "allowed_in": "infrared", "gruneisen_parameter": null, "slope_cm-1_per_GPa": null, "kinetic_energy_and_motion": "O 93%; stretches Nb–O"}, {"frequency_cm-1": 598, "symmetry": "B3g", "allowed_in": "Raman", "gruneisen_parameter": null, "slope_cm-1_per_GPa": null, "kinetic_energy_and_motion": "O 92%; stretches Nb–O"}, {"frequency_cm-1": 606, "symmetry": "B2u", "allowed_in": "infrared", "gruneisen_parameter": null, "slope_cm-1_per_GPa": null, "kinetic_energy_and_motion": "O 92%; stretches Nb–O"}, {"frequency_cm-1": 667, "symmetry": "B1u", "allowed_in": "infrared", "gruneisen_parameter": null, "slope_cm-1_per_GPa": null, "kinetic_energy_and_motion": "O 85%; stretches Nb–O"}, {"frequency_cm-1": 701, "symmetry": "B3g", "allowed_in": "Raman", "gruneisen_parameter": null, "slope_cm-1_per_GPa": null, "kinetic_energy_and_motion": "O 85%; stretches Nb–O"}, {"frequency_cm-1": 797, "symmetry": "B2u", "allowed_in": "infrared", "gruneisen_parameter": null, "slope_cm-1_per_GPa": null, "kinetic_energy_and_motion": "O 95%; stretches Nb–O"}, {"frequency_cm-1": 833, "symmetry": "Ag", "allowed_in": "Raman", "gruneisen_parameter": null, "slope_cm-1_per_GPa": null, "kinetic_energy_and_motion": "O 87%; stretches Nb–O"}, {"frequency_cm-1": 854, "symmetry": "Ag", "allowed_in": "Raman", "gruneisen_parameter": null, "slope_cm-1_per_GPa": null, "kinetic_energy_and_motion": "O 95%; stretches Nb–O"}, {"frequency_cm-1": 858, "symmetry": "B2u", "allowed_in": "infrared", "gruneisen_parameter": null, "slope_cm-1_per_GPa": null, "kinetic_energy_and_motion": "O 96%; stretches Nb–O"}], "bulk_modulus_GPa": 124, "percent_change_of_axes_for_1_percent_of_volume": {"a": 0.16, "b": 0.54, "c": 0.3}}, "ground_state": {"method": "r²SCAN", "program": "dft", "energy_above_hull_meV_per_atom": 6, "magnetic_order": "none"}, "notes_on_the_results": {"notes": ["The lines at 25, 33 and 45 cm⁻¹ would turn imaginary within the range of volume, so their slopes hold only close to the relaxed crystal.", "An imaginary frequency means that in r²SCAN the crystal would distort along that vibration. Moving the atoms along the vibration at 61i cm⁻¹ would lower the space group to Cmc2_1.", "No shift counts as a value, since the structure is unstable as calculated.", "Its harmonic spectrum, by frozen waves, has a mode of 84i cm⁻¹ at q = (1/2, 1/2, 0), so the crystal may distort at 0 K, and all of this is for the undistorted structure.", "The remaining notes are on the crystal's structure and ground state.", "The crystal lies 6 meV per atom above another structure of this formula, in space group Pna2_1."]}, "run_times": {"this_property": ["r²SCAN relaxation in a fixed cell, 6 runs (22 atoms, 160 k-points): from 17 s (3 steps) to 33 s (7 steps) on 16 vCPUs (AMD EPYC), summing to 2.5 min.", "r²SCAN DFPT Γ-point phonons with their ground state, 3 runs (22 atoms, 60 k-points): 46 to 54 s each on 16 vCPUs (AMD EPYC), summing to 2.5 min.", "Together these used 79 vCPU-minutes."]}}